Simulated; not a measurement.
{"molecule": "W(CO)4(py)", "what": "The cross section and rate for the ionisation of tetracarbonyl(pyridine)tungsten by electrons, with its polarisability, in the gas", "formula": "C9H5NO4W", "ligands": {"CO": "carbonyl", "py": "pyridine"}, "about": "Each species is calculated as one molecule in vacuum, in its lowest form found. Molecules are chosen to fill series, and some have never been made.", "series": ["The ions of M(CO)4(py), in the gas", "The ions of W(CO)4L (L neutral), in the gas"], "method": {"structure": "The lowest form found of the neutral, a singlet, from starts that the learned potential OrbMol-v2 proposed. It was relaxed in ωB97X-D3(BJ), in PySCF.", "cross_section": "The binary-encounter-Bethe (BEB) model of Kim and Rudd (Phys. Rev. A 50, 3954), a formula with no fitted constant, on the binding and kinetic energies of Hartree–Fock orbitals from PySCF 2.15.1. Those are in def2-TZVP. The level with the largest share (100%) of the orbital that ωB97X-D3(BJ)'s ion lacks is moved to ωB97M-V's vertical ionisation energy, as is any that lies above that, and the others keep Hartree–Fock's energies, which are often too deep. The rates depend strongly on those levels, so they're rougher than the peak. It's the total over all the ions that a collision gives, but leaves out excitation followed by autoionisation. Orbitals of like energies are listed together. Atoms beyond Ne have that basis uncontracted, and SBKJC core potentials, after Huo and Kim (Chem. Phys. Lett. 319, 576). Ionisation from those cores is left out.", "on_G₀W₀'s_levels": "The same sum, on ωB97X-D3(BJ)'s orbitals in that basis, with their binding energies from PySCF's G₀W₀ (density-fitted, by analytic continuation), and with no level moved. Each estimates a band of the photoelectron spectrum, without spin–orbit coupling, though beyond about 20 eV a real band often breaks up into satellites. Levels that DFT puts deeper than 40 eV only keep DFT's energies, and are marked so. A level's make-up is Löwdin's, in the free atoms' orbitals.", "dipole_and_polarisability": "ωB97M-V without its VV10 term, in PySCF, with all electrons in x2c-TZVPPall and diffuse functions. The polarisability is the electronic part alone, from the dipole in small static fields."}, "checks_against_measurements": ["On 1 measured peak cross section of a transition metal's compound, BEB on Hartree–Fock's levels is off by 0.30 Å² (2.0%), but that is too few to judge. BEB on G₀W₀'s levels is off by 9.7%.", "The rates, and the cross sections away from the peak, aren't checked.", "On 23 measured first photoelectron bands of transition metals' compounds (mostly closed shells), G₀W₀ is off by a mean of 0.25 eV (2.6%) and at most 0.7 eV, which passes the limit of 5% that was set beforehand. Their deeper levels aren't checked.", "On 16 measured polarisabilities (of hydrides, halides, three metallocenes and OsO4), ωB97M-V is off by a mean of 0.31 Å³ (3.6%), which passes the limit of 6% that was set beforehand, as do its trends. It had no case like this one, so this counts as unchecked."], "vertical_ionisation_energy_eV": {"ωB97M-V": 6.99, "PBE0-D3(BJ)": 7.25, "r²SCAN-D4": 7.34, "B2GP-PLYP-D3(BJ)": 7.36}, "Hartree–Fock_orbitals_[binding_eV,kinetic_eV,electrons]": [[7.5, 40.1, 2, "moved to the ionisation energy"], [7.7, 40.7, 2], [7.9, 40.9, 2], [10.9, 28.7, 2], [12.2, 31.6, 2], [14.0, 47.6, 2], [15.1, 52.8, 2], [15.6, 40.9, 2], [15.6, 53.5, 4], [16.2, 50.3, 8], [16.6, 30.2, 2], [17.0, 50.1, 8], [17.4, 40.5, 2], [17.8, 34.0, 2], [18.3, 50.3, 2], [19.1, 35.3, 2], [19.6, 42.3, 2], [20.5, 65.9, 4], [21.1, 34.0, 2], [21.2, 69.6, 2], [22.0, 53.6, 2], [24.9, 42.2, 4], [29.7, 43.9, 2], [31.1, 44.4, 2], [36.1, 49.3, 2], [39.1, 76.5, 4], [40.3, 77.1, 4], [52.2, 48.8, 6], [92.1, 36.3, 2], [308.2, 436.0, 18], [425.8, 601.9, 2], [560.8, 794.4, 8]], "BEB_cross_section_Å²": {"8 eV": 0.345, "10 eV": 1.71, "12 eV": 3.06, "15 eV": 5.12, "20 eV": 9.6, "30 eV": 17.8, "50 eV": 25.3, "70 eV": 27.5, "100 eV": 27.4, "200 eV": 22.6, "500 eV": 13.7, "1000 eV": 8.4}, "its_peak": {"eV": 82, "Å²": 27.7}, "BEB_rate_coefficient_for_Maxwellian_electrons_m³_per_s": {"kT = 2 eV": {"value": 1.8e-15, "with_the_methods'_highest_and_lowest_ionisation_energies": [1.6e-15, 1.8e-15]}, "kT = 3 eV": {"value": 9.1e-15, "with_the_methods'_highest_and_lowest_ionisation_energies": [8.5e-15, 9.1e-15]}, "kT = 5 eV": {"value": 4.3e-14, "with_the_methods'_highest_and_lowest_ionisation_energies": [4.1e-14, 4.3e-14]}, "kT = 10 eV": {"value": 1.9e-13, "with_the_methods'_highest_and_lowest_ionisation_energies": [1.9e-13, 1.9e-13]}}, "on_G₀W₀'s_levels": {"G₀W₀_levels_[binding_eV,kinetic_eV,electrons,make-up]": [[7.0, 43.7, 2, "55% W 5d, 25% O 2p"], [7.2, 44.1, 2, "61% W 5d, 24% O 2p"], [7.4, 44.1, 2, "61% W 5d, 24% O 2p"], [10.9, 30.9, 2, "98% C 2p"], [11.8, 34.9, 2, "67% C 2p, 29% N 2p"], [12.3, 48.3, 2, "39% N 2p, 32% C 2p"], [13.0, 54.0, 2, "34% O 2p, 33% C 2s"], [13.5, 54.4, 2, "49% O 2p, 23% C 2p"], [13.9, 53.2, 6, "52% O 2p, 27% C 2p"], [14.2, 42.0, 2, "56% C 2p, 26% H 1s"], [14.3, 50.2, 4, "53% O 2p, 36% C 2p"], [14.9, 50.9, 8, "59% O 2p, 32% C 2p"], [15.1, 31.1, 2, "60% C 2p, 33% N 2p"], [15.3, 46.2, 2, "36% C 2p, 20% O 2p"], [15.8, 49.2, 2, "29% C 2p, 29% O 2p"], [16.2, 34.8, 2, "67% C 2p, 22% H 1s"], [17.3, 37.3, 2, "40% C 2p, 36% H 1s"], [17.4, 65.5, 4, "44% O 2p, 23% C 2s"], [17.5, 42.7, 2, "74% C 2p"], [18.0, 69.7, 2, "55% O 2p, 20% O 2s"], [18.4, 48.8, 2, "27% C 2p, 21% O 2p"], [19.0, 34.6, 2, "41% C 2p"], [21.8, 43.0, 4, "42% C 2p, 29% C 2s"], [25.5, 44.9, 2, "59% C 2s"], [26.5, 45.5, 2, "55% C 2s, 26% C 2p"], [30.4, 50.0, 2, "38% N 2s, 33% C 2s"], [32.7, 77.7, 4, "58% O 2s"], [33.7, 78.2, 4, "58% O 2s"], [47.1, 49.1, 6, "97% W 5p", "DFT's"], [82.7, 37.0, 2, "94% W 5s", "DFT's"], [281.9, 435.4, 18, "99% C 1s", "DFT's"], [394.5, 601.4, 2, "100% N 1s", "DFT's"], [524.1, 793.7, 8, "100% O 1s", "DFT's"]], "BEB_cross_section_Å²": {"8 eV": 0.557, "10 eV": 1.97, "12 eV": 3.33, "15 eV": 5.96, "20 eV": 12.3, "30 eV": 21.9, "50 eV": 30.1, "70 eV": 32.3, "100 eV": 31.9, "200 eV": 26.0, "500 eV": 15.6, "1000 eV": 9.55}, "its_peak": {"eV": 78, "Å²": 32.4}, "BEB_rate_coefficient_for_Maxwellian_electrons_m³_per_s": {"kT = 2 eV": 2.1e-15, "kT = 3 eV": 1.1e-14, "kT = 5 eV": 5.2e-14, "kT = 10 eV": 2.3e-13}, "agreement": "Its first level, at 7.00 eV, is within 1% of ωB97M-V's vertical ionisation energy without its spin–orbit shift. Its peak is 17% above that on Hartree–Fock's levels, and its rate at kT = 3 eV is 19% above theirs."}, "in_ωB97M-V": {"dipole_moment_D": 10.69, "mean_polarisability_Å³": 26.9}, "atoms_in_ωB97X-D3(BJ)_Å": "W 0.000 0.000 0.000; C 1.155 -1.343 -0.780; O 1.823 -2.149 -1.277; C -0.902 -1.530 1.002; O -1.288 -2.436 1.596; C 1.241 0.064 1.530; O 1.947 0.127 2.443; C 1.231 1.383 -0.854; O 2.024 2.093 -1.290; C -2.962 -0.174 -1.161; C -4.098 0.127 -1.904; C -4.026 1.133 -2.865; C -2.814 1.799 -3.045; C -1.727 1.438 -2.258; N -1.791 0.469 -1.326; H -2.976 -0.961 -0.407; H -5.020 -0.430 -1.727; H -4.900 1.393 -3.468; H -2.702 2.592 -3.788; H -0.761 1.931 -2.374", "run_times": ["ωB97X-D3(BJ) relaxations of a neutral species, with its vibrations, and its single points in four functionals and with spin–orbit coupling, and its ions at that structure, its Hartree–Fock orbitals and its dipole in small fields, in PySCF (20 atoms): 2,628 s on 16 vCPUs (AMD EPYC).", "ωB97X-D3(BJ) single points of a neutral and its cation, with the neutral's Hartree–Fock orbitals and G0W0 levels, in PySCF (20 atoms): 516 s on 32 vCPUs (AMD EPYC)."]}